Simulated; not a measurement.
{"formula": "Y3Ir4Ge13", "space_group": "Pm-3n", "property": "Mössbauer parameters", "of": {"nucleus": "193Ir"}, "method": {"name": "r²SCAN", "program": "dft", "known_error": "These runs use's own PAW data, which differ from the ground state's."}, "notes": ["Spin–orbit coupling is left out, which can move the gradients at and beside Ir. In our tests it moved some heavy elements' by next to nothing, and Bi's in Bi₂Se₃ by over half."], "values": {"sites": {"Ir": {"isomer_shift_mm_per_s": -0.07, "quadrupole_splitting_mm_per_s": 0.91, "Vzz_1e21_V_per_m2": 5.92, "asymmetry": 0, "Vzz_axis": "along ⟨111⟩"}}}, "structure": {"cell": {"a": 8.987}, "sites": [["Y", "6c", 0.25, 0, 0.5], ["Ir", "8e", 0.25, 0.25, 0.25], ["Ge", "2a", 0, 0, 0], ["Ge", "24k", 0, 0.1443, 0.3053]], "relaxed_in": "r²SCAN", "starting_structure": "a calculated one from the Materials Project"}, "ground_state": {"method": "r²SCAN", "program": "dft", "energy_above_hull_meV_per_atom": 56, "magnetic_order": "none"}, "notes_on_the_results": {"notes": ["The parameters are for atoms at rest. Velocities are for the γ ray of 73 keV. The splitting has the sign of eQVzz, for the ground level's tabulated quadrupole moment Q of +751 mb (Stone, IAEA, INDC(NDS)-0833, 2021).", "By Löwdin's projections in the DFT code, Ir's d orbitals hold 8.06 electrons, and dxy + dx²−y² − (dxz + dyz)/2 − dz² is +0.10, with z along the axis of Vzz. These counts move charge from anions to cations, so they compare only between sites with like neighbours, and to about 0.03 electron. A positive imbalance makes Vzz more positive, but uneven p orbitals, which aren't counted, often outweigh it.", "The isomer shift is against Ir metal, from the density at the nucleus by a straight line that is fitted to the measured shifts of 7 sites. So few sites make the known error itself unsure, and five of them are complex ions, which we calculated in salts of our own choice."]}, "run_times": {"this_property": ["r²SCAN single point with electric field gradients (40 atoms, 128 k-points): 2.4 min on 4 vCPUs (Intel Xeon).", "r²SCAN single point with electric field gradients on a coarser k-mesh as a check (40 atoms, 5×5×5 k-mesh): 2.1 min on 4 vCPUs (Intel Xeon).", "r²SCAN single point (40 atoms, 128 k-points): 43 s on 16 vCPUs (AMD EPYC).", "Together these used 29 vCPU-minutes."]}}